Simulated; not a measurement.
{"subject": "Diffusion of Ag along the coherent interface of Cu(111) with two sheets of h-BN", "series": ["Solutes and the host's own atoms diffusing along the coherent interface of Cu(111) with two sheets of h-BN, in which the moving element changes", "Diffusion of Ag along interfaces of Cu (fcc), in which the liner or cap changes"], "method": "Plane-wave PAW r²SCAN+rVV10, at a cutoff of 510 eV, with no spin–orbit coupling, zero-point energy, tunnelling or entropy. The periodic cell has 132 sites and one defect, 8.7 Å from its images. Its size is fixed, as are the atoms at its second interface, 15.4 Å away through the Cu and 6.4 Å on the other side. The sheets were kept from sliding as a whole. The perfect crystal's cell has 108 sites, and meshes that are about as dense. A learned potential proposed the defect's forms and the hops between them, some of several atoms at once, from 4.5 Å into the Cu, where heights are negative, to 1.0 Å beyond the interface. The guest wasn't tried on the sites of the BN or inside that, where it may lie lower. An optimiser of ours then relaxed on r²SCAN+rVV10's forces the forms that might be lowest, and the forms and saddles of the lowest routes, aiming at 0.03 eV/Å, on 6 k-points and with a Gaussian smearing of 0.25 eV. Those runs had no spin. Hops in which atoms pass from site to site in a ring round the cell were left out. Each relaxed hop was traced from end to end, in steps that move no atom by more than about 1 Å, so a short one may have no points but its ends and its top. No frequencies were calculated. Each energy is a single point on 37 k-points, with a search for lower electronic states, extrapolated from a smearing of 0.15 eV. There the program solves a few k-points and interpolates to the rest, and the search's trials take a coarser mesh. The other methods are such single points on r²SCAN+rVV10's deciding structures, on 37 k-points, scaled to their own volume of Cu: rev-vdW-DF2 (480 eV, lengths × 1.0138) and RPBE+D4 (480 eV, lengths × 0.998). Lengths, charges and moments are r²SCAN+rVV10's. A route is a chain of hops that carries Ag on without end, at least partly along the named direction, and its migration barrier is its highest point over that defect's lowest form. A guest and its vacancy or extra atom travel together, within about half the cell's width, so routes on which they part are left out. Each activation energy counts from the lowest state in its own cell, so where the interface binds the mover it can have a higher one than the crystal and still carry more. An activation energy adds the cost of forming that defect from the lowest state of Ag in the same cell, with the host's atoms taken from or given to the perfect crystal.", "known_errors": "In random cases without a gap, a second search, twice as hard and on another potential, changed the easiest direction's value by 0.03 eV on average (2% of the mean value), and by over 0.1 eV in 4 of 32, and the other direction's by 0.02 eV on average (1% of the mean value), and by over 0.1 eV in 3 of 32. In tests, mostly of metals' grain boundaries, a new search in a cell of about twice the area changed the easiest direction's value by 0.15 eV on average (8% of the mean value), and by over 0.1 eV in 7 of 12, and the other direction's by 0.13 eV on average (6% of the mean value), and by over 0.1 eV in 3 of 11. One ordered boundary or interface at 0 K isn't a real one, which is more disordered and has many routes.", "lab_check": "This sort missed its lab check, of activation energies along wires' interfaces. Differences between liners or caps were off by 0.39 eV, or 128% of their measured size. Real liners and caps are often amorphous, and ours are crystals.", "clean_interface": {"method": "r²SCAN+rVV10", "surface_cells_of_wire_and_partner": [1, 1], "angle_between_their_shortest_lattice_vectors_deg": 0.0, "wire_strain_percent": 0, "partner_principal_strains_percent": [0.7, 0.7], "wire_thickness_A": 15.4, "partner_thickness_A": 6.4, "wire_atoms_in_a_full_layer": 12, "wire_atoms_added_at_the_interface": 0, "wires_outer_layers": [{"atoms": 12, "spacing_from_the_partners_first_layer_A": 3.12}], "pairs_across_the_interface": {"Cu-B": {"shortest_A": 3.44}, "Cu-N": {"shortest_A": 3.13}}, "work_of_separation_J_m2": 0.53, "work_of_parting_one_layer_within_the_wire_J_m2": 3.28, "found_by": "learned potentials' searches over translations and the number of the wire's atoms, with the lowest forms relaxed in r²SCAN+rVV10. The orientation and termination were chosen, and the interface was kept sharp."}, "in_the_perfect_crystal": [{"defect": "Ag on a site", "searched": {"PET-MAD": {"starts": 5, "forms": 1}, "r²SCAN+rVV10": {"forms": 1}}, "forms": [{"form": "A", "Ag": {"neighbours_A": {"Cu": [2.58, 2.58, 2.58, 2.58, 2.58, 2.58, 2.58, 2.58, 2.58, 2.58, 2.58, 2.58]}, "next_atom_beyond_those_A": 3.56, "Voronoi_volume_A3": 12.1, "from_the_nearest_Cu_site_A": 0.0, "Bader_charge_e": -0.18}, "over_the_lowest_form_eV": {"r²SCAN+rVV10": 0.0}}], "lowest_form_over_the_lowest_state_of_Ag_here_eV": {"r²SCAN+rVV10": 0.0, "rev-vdW-DF2": 0.0, "RPBE+D4": 0.0}}, {"defect": "Ag in place of Cu, with one Cu vacancy", "searched": {"PET-MAD": {"starts": 20, "forms": 8, "paths": 20}, "r²SCAN+rVV10": {"forms": 2, "paths": 2, "further_tops_looked_at": 2}}, "forms": [{"form": "A", "Ag": {"neighbours_A": {"Cu": [2.53, 2.53, 2.53, 2.54, 2.57, 2.57, 2.62, 2.62, 2.62, 2.63, 2.67]}, "next_atom_beyond_those_A": 3.41, "Voronoi_volume_A3": 13.3, "from_the_nearest_Cu_site_A": 0.15, "Bader_charge_e": -0.15}, "emptiest_Cu_site_before_it_was_emptied": {"neighbours_A": {"Cu": [2.52, 2.52, 2.52, 2.52, 2.52, 2.52, 2.52, 2.52, 2.52, 2.52, 2.52, 2.52]}, "next_atom_beyond_those_A": 3.56, "Voronoi_volume_A3": 11.3}, "nearest_atom_to_that_site_now_A": 2.37, "Ag_to_that_A": 2.37, "over_the_lowest_form_eV": {"r²SCAN+rVV10": 0.0}}, {"form": "B", "Ag": {"neighbours_A": {"Cu": [2.57, 2.58, 2.58, 2.58, 2.58, 2.58, 2.58, 2.58, 2.59, 2.59, 2.59, 2.59]}, "next_atom_beyond_those_A": 3.54, "Voronoi_volume_A3": 12.2, "from_the_nearest_Cu_site_A": 0.02, "Bader_charge_e": -0.17}, "emptiest_Cu_site_before_it_was_emptied": {"neighbours_A": {"Cu": [2.52, 2.52, 2.52, 2.52, 2.52, 2.52, 2.52, 2.52, 2.52, 2.52, 2.52, 2.52]}, "next_atom_beyond_those_A": 3.56, "Voronoi_volume_A3": 11.3}, "nearest_atom_to_that_site_now_A": 2.44, "Ag_to_that_A": 4.34, "over_the_lowest_form_eV": {"r²SCAN+rVV10": 0.15}}], "lowest_form_over_the_lowest_state_of_Ag_here_eV": {"r²SCAN+rVV10": 1.1, "rev-vdW-DF2": 0.99, "RPBE+D4": 1.54}, "main_hops": [{"hop": 1, "between_forms": ["A", "A"], "atoms_that_move_A": [["Ag", 2.22]], "Ag_at_the_top": {"neighbours_A": {"Cu": [2.43, 2.43, 2.43, 2.43, 2.75, 2.75, 2.75, 2.76]}, "next_atom_beyond_those_A": 3.28, "Voronoi_volume_A3": 15.1, "Bader_charge_e": -0.05}, "top_over_its_two_ends_eV": {"r²SCAN+rVV10": [0.65, 0.65]}, "top_over_the_lowest_form_eV": {"r²SCAN+rVV10": 0.65}}, {"hop": 2, "between_forms": ["A", "B"], "atoms_that_move_A": [["Cu", 2.42]], "Cu_at_the_top": {"neighbours_A": {"Cu": [2.33, 2.33, 2.33, 2.33]}, "next_atom_beyond_those_A": 2.7, "Voronoi_volume_A3": 14.2, "Bader_charge_e": 0.08}, "top_over_its_two_ends_eV": {"r²SCAN+rVV10": [0.82, 0.67]}, "top_over_the_lowest_form_eV": {"r²SCAN+rVV10": 0.82}}], "lowest_route_in_any_direction": {"hops_in_a_repeat": 7, "repeat_A": 2.52, "highest_hop": 2, "migration_barrier_eV": {"r²SCAN+rVV10": 0.82, "rev-vdW-DF2": 0.72, "RPBE+D4": 0.82}}}, {"defect": "Ag as an interstitial, or on a site beside an interstitial Cu atom", "not_calculated": "The learned potential put this defect's forms, and any routes that it found, over 1 eV above another's."}], "at_the_interface": [{"defect": "Ag on a site", "searched": {"PET-MAD": {"starts": 10, "forms": 2}, "r²SCAN+rVV10": {"forms": 1}}, "forms": [{"form": "A", "Ag": {"height_A": -1.3, "neighbours_A": {"Cu": [2.59, 2.59, 2.59, 2.59, 2.59, 2.59, 2.7, 2.7, 2.7], "N": [2.9], "B": [3.24, 3.25, 3.25]}, "next_atom_beyond_those_A": 3.7, "Voronoi_volume_A3": 15.0, "from_the_nearest_Cu_site_A": 0.26, "Bader_charge_e": -0.12}, "over_the_lowest_form_eV": {"r²SCAN+rVV10": 0.0}}], "lowest_form_over_the_lowest_state_of_Ag_here_eV": {"r²SCAN+rVV10": 0.0, "rev-vdW-DF2": 0.0, "RPBE+D4": 0.0}}, {"defect": "Ag in place of Cu, with one Cu vacancy", "searched": {"PET-MAD": {"starts": 58, "forms": 26, "paths": 105}, "r²SCAN+rVV10": {"forms": 6, "paths": 3, "further_tops_looked_at": 7}}, "forms": [{"form": "A", "Ag": {"height_A": -1.33, "neighbours_A": {"Cu": [2.58, 2.58, 2.63, 2.63, 2.63, 2.65, 2.67, 2.72], "N": [2.89]}, "next_atom_beyond_those_A": 3.2, "Voronoi_volume_A3": 16.8, "from_the_nearest_Cu_site_A": 0.26, "Bader_charge_e": -0.09}, "emptiest_Cu_site_before_it_was_emptied": {"height_A": -1.56, "neighbours_A": {"Cu": [2.5, 2.5, 2.5, 2.52, 2.52, 2.52, 2.52, 2.52, 2.52]}, "next_atom_beyond_those_A": 3.13, "Voronoi_volume_A3": 13.8}, "nearest_atom_to_that_site_now_A": 2.43, "Ag_to_that_A": 2.43, "over_the_lowest_form_eV": {"r²SCAN+rVV10": 0.0}}, {"form": "B", "Ag": {"height_A": -1.33, "neighbours_A": {"Cu": [2.57, 2.58, 2.63, 2.63, 2.63, 2.65, 2.67, 2.72], "N": [2.89]}, "next_atom_beyond_those_A": 3.21, "Voronoi_volume_A3": 16.8, "from_the_nearest_Cu_site_A": 0.25, "Bader_charge_e": -0.09}, "emptiest_Cu_site_before_it_was_emptied": {"height_A": -1.56, "neighbours_A": {"Cu": [2.5, 2.5, 2.5, 2.52, 2.52, 2.52, 2.52, 2.52, 2.52]}, "next_atom_beyond_those_A": 3.13, "Voronoi_volume_A3": 13.8}, "nearest_atom_to_that_site_now_A": 2.43, "Ag_to_that_A": 2.43, "over_the_lowest_form_eV": {"r²SCAN+rVV10": 0.0}}, {"form": "C", "Ag": {"height_A": -1.4, "neighbours_A": {"Cu": [2.55, 2.55, 2.58, 2.58, 2.6, 2.6, 2.64, 2.64]}, "next_atom_beyond_those_A": 2.99, "Voronoi_volume_A3": 15.6, "from_the_nearest_Cu_site_A": 0.17, "Bader_charge_e": -0.15}, "emptiest_Cu_site_before_it_was_emptied": {"height_A": -3.59, "neighbours_A": {"Cu": [2.5, 2.5, 2.5, 2.51, 2.51, 2.51, 2.52, 2.52, 2.52, 2.52, 2.52, 2.52]}, "next_atom_beyond_those_A": 3.55, "Voronoi_volume_A3": 11.2}, "nearest_atom_to_that_site_now_A": 2.48, "Ag_to_that_A": 2.62, "over_the_lowest_form_eV": {"r²SCAN+rVV10": 0.22}}], "lowest_form_over_the_lowest_state_of_Ag_here_eV": {"r²SCAN+rVV10": 0.83, "rev-vdW-DF2": 0.73, "RPBE+D4": 1.02}, "main_hops": [{"hop": 1, "between_forms": ["B", "one that isn't listed"], "atoms_that_move_A": [["Cu", 2.36]], "Cu_at_the_top": {"height_A": -2.46, "neighbours_A": {"Cu": [2.33, 2.34, 2.35, 2.37, 2.63, 2.7, 2.76], "Ag": [2.75]}, "next_atom_beyond_those_A": 3.19, "Voronoi_volume_A3": 15.1, "Bader_charge_e": 0.04}, "top_over_the_lowest_form_eV": {"r²SCAN+rVV10": 0.64}}, {"hop": 2, "between_forms": ["B", "A"], "atoms_that_move_A": [["Ag", 2.32]], "Ag_at_the_top": {"height_A": -1.28, "neighbours_A": {"Cu": [2.43, 2.47, 2.51]}, "next_atom_beyond_those_A": 2.88, "Voronoi_volume_A3": 18.9, "Bader_charge_e": 0.01}, "top_over_its_two_ends_eV": {"r²SCAN+rVV10": [0.64, 0.64]}, "top_over_the_lowest_form_eV": {"r²SCAN+rVV10": 0.64}}, {"hop": 3, "between_forms": ["A", "C"], "atoms_that_move_A": [["Cu", 2.44]], "Cu_at_the_top": {"height_A": -2.51, "neighbours_A": {"Cu": [2.32, 2.34, 2.36, 2.63, 2.7, 2.76, 2.78], "Ag": [2.48]}, "next_atom_beyond_those_A": 3.18, "Voronoi_volume_A3": 15.3, "Bader_charge_e": 0.07}, "top_over_its_two_ends_eV": {"r²SCAN+rVV10": [0.73, 0.51]}, "top_over_the_lowest_form_eV": {"r²SCAN+rVV10": 0.73}}], "lowest_route_along_[-101]": {"hops_in_a_repeat": 6, "repeat_A": {"[-101]": 1.26, "[1-21]": 2.18}, "highest_hop": 3, "migration_barrier_eV": {"r²SCAN+rVV10": 0.73, "rev-vdW-DF2": 0.64, "RPBE+D4": 0.85}}, "lowest_route_along_[1-21]": {"hops_in_a_repeat": 6, "repeat_A": {"[-101]": 1.26, "[1-21]": 2.18}, "highest_hop": 3, "migration_barrier_eV": {"r²SCAN+rVV10": 0.73, "rev-vdW-DF2": 0.64, "RPBE+D4": 0.85}}}, {"defect": "Ag as an interstitial, or on a site beside an interstitial Cu atom", "searched": {"PET-MAD": {"starts": 108, "forms": 19, "paths": 332}, "r²SCAN+rVV10": {"forms": 9, "paths": 1, "further_tops_looked_at": 9}}, "forms": [{"form": "A", "Ag": {"height_A": -1.31, "neighbours_A": {"Cu": [2.59, 2.59, 2.61, 2.61, 2.61, 2.61, 2.74, 2.74, 2.78, 2.95], "N": [3.09]}, "next_atom_beyond_those_A": 3.36, "Voronoi_volume_A3": 15.8, "from_the_nearest_Cu_site_A": 0.26, "Bader_charge_e": -0.11}, "Cu_atom_farthest_off_a_site": {"height_A": -0.01, "neighbours_A": {"B": [2.24, 2.41, 2.42], "N": [2.27, 2.29, 2.48], "Cu": [2.29, 2.3, 2.38]}, "next_atom_beyond_those_A": 2.95, "Voronoi_volume_A3": 12.7, "from_the_nearest_Cu_site_A": 2.06}, "Ag_to_that_A": 2.95, "host_atoms_well_off_their_sites": 1, "over_the_lowest_form_eV": {"r²SCAN+rVV10": 0.0}}, {"form": "B", "Ag": {"height_A": -1.32, "neighbours_A": {"Cu": [2.57, 2.58, 2.59, 2.61, 2.61, 2.62, 2.71, 2.73, 2.73], "N": [3.03]}, "next_atom_beyond_those_A": 3.37, "Voronoi_volume_A3": 15.7, "from_the_nearest_Cu_site_A": 0.24, "Bader_charge_e": -0.13}, "Cu_atom_farthest_off_a_site": {"height_A": -0.0, "neighbours_A": {"B": [2.19, 2.45, 2.46], "N": [2.25, 2.26, 2.56], "Cu": [2.27, 2.28, 2.41]}, "next_atom_beyond_those_A": 2.93, "Voronoi_volume_A3": 13.0, "from_the_nearest_Cu_site_A": 2.04}, "Ag_to_that_A": 4.37, "host_atoms_well_off_their_sites": 1, "over_the_lowest_form_eV": {"r²SCAN+rVV10": 0.05}}, {"form": "C", "Ag": {"height_A": -0.07, "neighbours_A": {"Cu": [2.4, 2.4, 2.42], "B": [2.47, 2.5, 2.51], "N": [2.49, 2.49, 2.52]}, "next_atom_beyond_those_A": 3.22, "Voronoi_volume_A3": 15.2, "from_the_nearest_Cu_site_A": 2.07, "Bader_charge_e": 0.09}, "over_the_lowest_form_eV": {"r²SCAN+rVV10": 0.59}}], "lowest_form_over_the_lowest_state_of_Ag_here_eV": {"r²SCAN+rVV10": 1.21, "rev-vdW-DF2": 1.11, "RPBE+D4": 1.39}, "main_hops": [{"hop": 1, "between_forms": ["C", "C"], "atoms_that_move_A": [["Ag", 2.52]], "Ag_at_the_top": {"height_A": -0.08, "neighbours_A": {"B": [2.19], "Cu": [2.35, 2.43, 2.43], "N": [2.42, 2.6, 2.61]}, "next_atom_beyond_those_A": 3.03, "Voronoi_volume_A3": 15.7, "Bader_charge_e": 0.09}, "top_over_its_two_ends_eV": {"r²SCAN+rVV10": [0.15, 0.15]}, "top_over_the_lowest_form_eV": {"r²SCAN+rVV10": 0.74}}], "lowest_route_along_[-101]": {"hops_in_a_repeat": 1, "repeat_A": {"[-101]": 1.26, "[1-21]": 2.18}, "highest_hop": 1, "migration_barrier_eV": {"r²SCAN+rVV10": 0.74, "rev-vdW-DF2": 0.68, "RPBE+D4": 0.75}}, "lowest_route_along_[1-21]": {"hops_in_a_repeat": 1, "repeat_A": {"[-101]": 1.26, "[1-21]": 2.18}, "highest_hop": 1, "migration_barrier_eV": {"r²SCAN+rVV10": 0.74, "rev-vdW-DF2": 0.68, "RPBE+D4": 0.75}}}], "result": {"in the perfect crystal": {"carried_in_r²SCAN+rVV10_by": "Ag in place of Cu, with one Cu vacancy", "activation_energy_eV": {"r²SCAN+rVV10": 1.92, "rev-vdW-DF2": 1.71, "RPBE+D4": 2.36}}, "along [-101]": {"carried_in_r²SCAN+rVV10_by": "Ag in place of Cu, with one Cu vacancy", "activation_energy_eV": {"r²SCAN+rVV10": 1.55, "rev-vdW-DF2": 1.37, "RPBE+D4": 1.87}}, "along [1-21]": {"carried_in_r²SCAN+rVV10_by": "Ag in place of Cu, with one Cu vacancy", "activation_energy_eV": {"r²SCAN+rVV10": 1.55, "rev-vdW-DF2": 1.37, "RPBE+D4": 1.87}}, "segregation_energy_eV_negative_if_bound": {"r²SCAN+rVV10": -0.52, "rev-vdW-DF2": -0.43, "RPBE+D4": -0.61}, "easiest_top_over_the_lowest_state_in_the_perfect_crystal_eV": {"r²SCAN+rVV10": 1.04, "rev-vdW-DF2": 0.93, "RPBE+D4": 1.26}, "easiest_direction_less_the_perfect_crystal_eV": {"r²SCAN+rVV10": -0.37, "rev-vdW-DF2": -0.34, "RPBE+D4": -0.49}, "agreement": "The methods agree on the sign. In r²SCAN+rVV10, rev-vdW-DF2 and RPBE+D4 the activation energy is lower along the interface. They span 0.15 eV, or 31% of the largest.", "with_the_segregation_energy_counted": {"about": "That difference plus the segregation energy is the change in the activation energy of the flux of Ag, while it's dilute and in equilibrium with the perfect crystal. A strongly bound one soon fills its sites, and then gains less.", "easiest_direction_less_the_perfect_crystal_eV": {"r²SCAN+rVV10": -0.88, "rev-vdW-DF2": -0.77, "RPBE+D4": -1.09}, "agreement": "The methods agree on the sign. In r²SCAN+rVV10, rev-vdW-DF2 and RPBE+D4 that flux has a lower activation energy along the interface. They span 0.32 eV, or 29% of the largest."}, "log10_rates": {"about": "The common logarithm of (kT/h) exp(−E/kT), per second, with that activation energy as E. The prefactor is assumed, and entropies and correlation are left out, so it may be off by a few powers of ten.", "at_100_C": {"easiest direction": {"r²SCAN+rVV10": -8.0, "rev-vdW-DF2": -5.6, "RPBE+D4": -12.4, "spread": 6.8}, "perfect crystal": {"r²SCAN+rVV10": -13.0, "rev-vdW-DF2": -10.2, "RPBE+D4": -19.0, "spread": 8.8}}, "at_400_C": {"easiest direction": {"r²SCAN+rVV10": 1.5, "rev-vdW-DF2": 2.9, "RPBE+D4": -0.9, "spread": 3.8}, "perfect crystal": {"r²SCAN+rVV10": -1.2, "rev-vdW-DF2": 0.3, "RPBE+D4": -4.5, "spread": 4.8}}}}, "structures": {"of": "Ag in place of Cu, with one Cu vacancy, at the interface, relaxed in r²SCAN+rVV10", "cell_A": [[7.5523, 4.3603, 0.0], [-7.5523, 4.3603, 0.0], [-1.2587, 0.7267, 21.7757]], "interface_at_z_A": 10.89, "symbols": "B N B N B N B N B N B N B N B N B N B N B N B N Cu Cu Cu Cu Cu Cu Cu Cu Cu Cu Cu Cu B N B N B N B N B N B N B N B N B N B N B N B N Cu Cu Cu Cu Cu Cu Cu Cu Cu Cu Cu Cu Cu Cu Cu Cu Cu Cu Cu Cu Cu Cu Cu Cu Cu Cu Cu Cu Cu Cu Cu Cu Cu Cu Cu Cu Cu Cu Cu Cu Cu Cu Cu Cu Cu Cu Cu Cu Cu Cu Cu Cu Cu Cu Cu Cu Cu Cu Cu Cu Cu Cu Cu Cu Cu Cu Cu Cu Cu Cu Ag", "lowest_form_A": [[-5.01, 4.34, 15.72], [-2.49, 2.89, 15.72], [-6.27, 6.52, 15.72], [-3.75, 5.07, 15.72], [-1.23, 2.16, 15.72], [1.28, 0.71, 15.72], [-2.49, 4.34, 15.72], [0.03, 2.89, 15.72], [-3.75, 6.52, 15.72], [-1.23, 5.07, 15.72], [0.03, 4.34, 15.72], [2.54, 2.89, 15.72], [-1.23, 6.52, 15.72], [1.28, 5.07, 15.72], [-2.49, 8.7, 15.72], [0.03, 7.25, 15.72], [2.54, 4.34, 15.72], [5.06, 2.89, 15.72], [1.28, 6.52, 15.72], [3.8, 5.07, 15.72], [0.03, 8.7, 15.72], [2.54, 7.25, 15.72], [3.8, 6.52, 15.72], [6.32, 5.07, 15.72], [-2.49, 2.89, 18.84], [-3.75, 5.07, 18.84], [1.28, 0.71, 18.84], [0.03, 2.89, 18.84], [-1.23, 5.07, 18.84], [2.54, 2.89, 18.84], [1.28, 5.07, 18.84], [0.03, 7.25, 18.84], [5.06, 2.89, 18.84], [3.8, 5.07, 18.84], [2.54, 7.25, 18.84], [6.32, 5.07, 18.84], [-2.49, 2.89, 12.46], [-5.01, 4.34, 12.45], [-3.74, 5.07, 12.46], [-6.27, 6.52, 12.45], [1.28, 0.71, 12.45], [-1.23, 2.16, 12.46], [0.03, 2.89, 12.45], [-2.49, 4.34, 12.47], [-1.23, 5.07, 12.46], [-3.75, 6.52, 12.46], [2.54, 2.89, 12.45], [0.03, 4.34, 12.45], [1.29, 5.07, 12.45], [-1.23, 6.52, 12.47], [0.03, 7.25, 12.46], [-2.49, 8.7, 12.47], [5.06, 2.89, 12.46], [2.54, 4.34, 12.45], [3.8, 5.07, 12.46], [1.29, 6.52, 12.47], [2.54, 7.24, 12.46], [0.03, 8.7, 12.46], [6.32, 5.07, 12.46], [3.8, 6.52, 12.46], [-5.01, 4.34, 20.87], [-2.5, 2.89, 1.14], [-5.01, 4.35, 3.2], [-3.75, 3.62, 5.26], [-2.5, 2.89, 7.3], [-6.27, 6.52, 20.87], [-3.75, 5.07, 1.15], [-6.27, 6.52, 3.21], [-5.01, 5.8, 5.27], [-3.76, 5.08, 7.32], [-1.23, 2.16, 20.87], [1.28, 0.71, 1.15], [-1.23, 2.16, 3.2], [0.02, 1.44, 5.26], [1.26, 0.73, 7.33], [-1.24, 2.16, 9.31], [-2.49, 4.34, 20.87], [0.02, 2.89, 1.15], [-2.49, 4.34, 3.2], [-1.23, 3.61, 5.25], [0.04, 2.88, 7.34], [-2.44, 4.34, 9.33], [-3.75, 6.52, 20.87], [-1.24, 5.07, 1.14], [-3.75, 6.52, 3.2], [-2.49, 5.79, 5.26], [-1.23, 5.07, 7.29], [-3.68, 6.59, 9.32], [0.03, 4.34, 20.87], [2.54, 2.89, 1.15], [0.02, 4.34, 3.2], [1.28, 3.61, 5.27], [2.52, 2.87, 7.35], [0.03, 4.33, 9.31], [-1.23, 6.52, 20.87], [1.28, 5.07, 1.15], [-1.24, 6.52, 3.2], [0.03, 5.8, 5.25], [1.28, 5.06, 7.3], [-1.23, 6.51, 9.33], [-2.49, 8.7, 20.87], [0.02, 7.25, 1.14], [-2.5, 8.7, 3.2], [-1.24, 7.98, 5.24], [0.02, 7.25, 7.28], [-2.51, 8.72, 9.33], [2.54, 4.34, 20.87], [5.06, 2.89, 1.14], [2.54, 4.35, 3.2], [3.79, 3.61, 5.26], [5.06, 2.9, 7.28], [2.55, 4.36, 9.32], [1.28, 6.52, 20.87], [3.8, 5.07, 1.14], [1.28, 6.53, 3.2], [2.54, 5.81, 5.26], [3.79, 5.07, 7.29], [1.25, 6.48, 9.33], [0.03, 8.7, 20.87], [2.54, 7.25, 1.14], [0.02, 8.71, 3.2], [1.28, 7.99, 5.26], [2.53, 7.27, 7.31], [-0.07, 8.67, 9.3], [3.8, 6.52, 20.87], [6.32, 5.07, 1.14], [3.8, 6.53, 3.2], [5.05, 5.8, 5.25], [6.31, 5.08, 7.28], [3.81, 6.51, 9.33], [-5.06, 4.43, 9.56]], "top_of_the_easiest_route_A": [[-5.01, 4.34, 15.72], [-2.49, 2.89, 15.72], [-6.27, 6.52, 15.72], [-3.75, 5.07, 15.72], [-1.23, 2.16, 15.72], [1.28, 0.71, 15.72], [-2.49, 4.34, 15.72], [0.03, 2.89, 15.72], [-3.75, 6.52, 15.72], [-1.23, 5.07, 15.72], [0.03, 4.34, 15.72], [2.54, 2.89, 15.72], [-1.23, 6.52, 15.72], [1.28, 5.07, 15.72], [-2.49, 8.7, 15.72], [0.03, 7.25, 15.72], [2.54, 4.34, 15.72], [5.06, 2.89, 15.72], [1.28, 6.52, 15.72], [3.8, 5.07, 15.72], [0.03, 8.7, 15.72], [2.54, 7.25, 15.72], [3.8, 6.52, 15.72], [6.32, 5.07, 15.72], [-2.49, 2.89, 18.84], [-3.75, 5.07, 18.84], [1.28, 0.71, 18.84], [0.03, 2.89, 18.84], [-1.23, 5.07, 18.84], [2.54, 2.89, 18.84], [1.28, 5.07, 18.84], [0.03, 7.25, 18.84], [5.06, 2.89, 18.84], [3.8, 5.07, 18.84], [2.54, 7.25, 18.84], [6.32, 5.07, 18.84], [-2.49, 2.89, 12.48], [-5.01, 4.34, 12.47], [-3.74, 5.07, 12.48], [-6.27, 6.52, 12.48], [1.28, 0.71, 12.47], [-1.23, 2.16, 12.46], [0.03, 2.89, 12.46], [-2.49, 4.34, 12.49], [-1.23, 5.07, 12.47], [-3.75, 6.52, 12.48], [2.54, 2.89, 12.47], [0.03, 4.34, 12.47], [1.28, 5.07, 12.47], [-1.23, 6.52, 12.48], [0.03, 7.25, 12.47], [-2.49, 8.7, 12.48], [5.06, 2.89, 12.47], [2.54, 4.34, 12.47], [3.8, 5.07, 12.47], [1.28, 6.52, 12.49], [2.54, 7.24, 12.48], [0.03, 8.7, 12.47], [6.32, 5.07, 12.46], [3.8, 6.52, 12.49], [-5.01, 4.35, 20.87], [-2.49, 2.91, 1.14], [-5.02, 4.36, 3.22], [-3.77, 3.64, 5.28], [-2.5, 2.9, 7.28], [-6.27, 6.53, 20.87], [-3.76, 5.09, 1.14], [-6.27, 6.55, 3.19], [-5.04, 5.82, 5.27], [-3.87, 5.08, 7.33], [-1.23, 2.17, 20.87], [1.28, 0.72, 1.15], [-1.23, 2.19, 3.18], [0.05, 1.46, 5.26], [1.23, 1.45, 8.38], [-1.16, 2.09, 9.27], [-2.49, 4.35, 20.87], [0.02, 2.91, 1.14], [-2.51, 4.37, 3.18], [-1.25, 3.66, 5.2], [-0.02, 2.99, 7.19], [-2.43, 4.26, 9.3], [-3.75, 6.53, 20.87], [-1.24, 5.09, 1.13], [-3.76, 6.55, 3.19], [-2.53, 5.82, 5.25], [-1.28, 5.1, 7.26], [-3.78, 6.51, 9.27], [0.03, 4.35, 20.87], [2.54, 2.91, 1.14], [0.02, 4.38, 3.18], [1.28, 3.66, 5.2], [2.56, 2.98, 7.21], [0.04, 4.26, 9.26], [-1.23, 6.53, 20.87], [1.28, 5.09, 1.14], [-1.25, 6.54, 3.2], [0.02, 5.84, 5.25], [1.28, 5.1, 7.27], [-1.28, 6.42, 9.33], [-2.49, 8.71, 20.87], [0.02, 7.27, 1.15], [-2.48, 8.73, 3.18], [-1.22, 8.0, 5.26], [0.03, 7.27, 7.33], [-2.5, 8.63, 9.31], [2.54, 4.35, 20.87], [5.05, 2.91, 1.14], [2.54, 4.38, 3.18], [3.81, 3.66, 5.21], [5.06, 2.9, 7.27], [2.54, 4.29, 9.26], [1.29, 6.53, 20.87], [3.8, 5.09, 1.14], [1.28, 6.55, 3.21], [2.55, 5.85, 5.26], [3.84, 5.1, 7.26], [1.24, 6.39, 9.35], [0.03, 8.71, 20.88], [2.54, 7.27, 1.15], [0.03, 8.72, 3.22], [1.28, 8.03, 5.32], [2.52, 7.29, 7.37], [-0.08, 8.52, 9.44], [3.8, 6.53, 20.87], [6.32, 5.08, 1.14], [3.81, 6.55, 3.2], [5.09, 5.82, 5.25], [6.42, 5.08, 7.31], [3.87, 6.4, 9.33], [-4.98, 4.22, 9.74]]}, "run_times": ["r²SCAN+rVV10 stresses of the perfect crystal, for its lattice, in the DFT code (1 atoms): 5 s on 16 vCPUs (AMD EPYC).", "search for forms and paths on the learned potential PET-MAD, 18 runs (107 to 133 atoms): 2 to 3,261 s each on 8 vCPUs (AMD EPYC, Intel Xeon).", "search for forms and paths on the learned potential PET-MAD, 2 runs (131 to 133 atoms): 515 to 1,363 s each on 16 vCPUs (AMD EPYC, Intel Xeon).", "force constants on the learned potential PET-MAD, from which DFT's optimiser starts, 11 runs (131 to 133 atoms): 34 to 173 s each on 8 vCPUs (AMD EPYC, Intel Xeon).", "r²SCAN+rVV10 relaxations of forms, paths and saddles in the DFT code, 14 runs (131 to 133 atoms): 15 to 120 s each on one H100.", "r²SCAN+rVV10 single point, with a search for lower electronic states, in the DFT code, 16 runs (107 to 133 atoms): 36 to 49 s each on one H100.", "rev-vdW-DF2 stresses of the perfect crystal, for its lattice, in the DFT code (1 atoms): 6 s on 16 vCPUs (AMD EPYC).", "rev-vdW-DF2 single point, with a search for lower electronic states, in the DFT code, 10 runs (107 to 133 atoms): 23 to 28 s each on one H100.", "RPBE+D4 stresses of the perfect crystal, for its lattice, in the DFT code (1 atoms): 6 s on 16 vCPUs (AMD EPYC).", "RPBE+D4 single point, with a search for lower electronic states, in the DFT code, 10 runs (107 to 133 atoms): 22 to 33 s each on one H100.", "r²SCAN+rVV10 single point, with a search for lower electronic states, in the DFT code, 2 runs (108 to 132 atoms): 32 to 35 s each on one H200.", "rev-vdW-DF2 single point, with a search for lower electronic states, in the DFT code, 2 runs (108 to 132 atoms): 24 s each on one H200.", "RPBE+D4 single point, with a search for lower electronic states, in the DFT code, 2 runs (108 to 132 atoms): 24 to 27 s each on one H200.", "r²SCAN+rVV10 relaxations of forms, paths and saddles in the DFT code, 5 runs (107 to 108 atoms): 225 to 506 s each on 8 vCPUs (AMD EPYC 9755)."]}